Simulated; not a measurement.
{"formula": "CrBr2Cl", "space_group": "C2/m", "property": "magnetocrystalline anisotropy and orbital moments", "method": {"name": "r²SCAN with spin–orbit coupling, in the projected form, by second variation", "program": "dft", "known_error": "On insulators with first-row d³ or high-spin d⁵ ions in our tests, it missed the measured anisotropy by up to 0.35 meV per magnetic atom. On eight of those in the DFT code, second variation missed by up to 0.13 meV, which was half of that crystal's measured value, and gave the wrong sign for one with a tiny anisotropy. r²SCAN has no unique form for spins that can tilt. On 60 random magnets with small cells, in the DFT code but with older PAW data and coarser k-meshes, the spin–orbit part in its multicollinear form, which we trust less, differed from the projected form's by a median of 21%, and had the other sign for 6. In the projected form, second variation came within 10% of self-consistent runs for 56 of the 58 of those that had both."}, "notes": ["These values belong to the calculated collinear order, which may well not be the real one, and another order would have others.", "The anisotropy is for 0 K, and includes the dipolar energy. We haven't tested the orbital moments against measurements.", "The remaining notes are on the crystal's structure and ground state.", "In our tests on five chlorides and bromides, the gap in r²SCAN with a U was up to 1.5 eV too narrow.", "r²SCAN+U+rVV10 can choose the wrong magnetic order, or give one to a crystal that really has none."], "caution": "Some of these results are doubtful; see the notes after them.", "values": {"anisotropy_constant_MJ_per_m3": 0.067, "anisotropy_energy_meV_per_magnetic_atom": 0.043, "easy_axis": "[0.16 0 1]", "hard_axis": "[1 0 0.16]", "direction_is_clear_of_the_known_error": false, "spin_magnetisation_T": 0.34, "orbital_moments_μB": {"spins along [0.16 0 1]": {"Cr": 0.005, "Br": 0.005}, "spins along b": {"Cr": 0.006, "Br": 0.005}}}, "structure": {"cell": {"a": 6.301, "b": 10.645, "c": 6.412, "beta": 108.33}, "sites": [["Cr", "4g", 0, 0.163, 0], ["Br", "8j", 0.2506, 0.1742, 0.7646], ["Cl", "4i", 0.2098, 0, 0.2208]], "relaxed_in": "r²SCAN+U+rVV10 (U = 1 eV on Cr)", "starting_structure": "a calculated one from the Open Quantum Materials Database"}, "ground_state": {"method": "r²SCAN+U+rVV10", "program": "dft", "energy_above_hull_meV_per_atom": 5, "magnetic_order": "ferromagnetic", "kind_of_order_is_decided_in_this_method": false}, "notes_on_the_results": {"notes": ["Spin–orbit coupling is added to the collinear state by second variation. In r²SCAN the spin moments within atomic spheres are Cr 2.75, Br −0.03 μB. This calculation leaves out the U, so its moments and gap differ from the ground state's. Without spin–orbit coupling, and on a rough k-mesh, the gap is about 2.1 eV.", "The easiest direction comes out as [0.16 0 1]. Spins along b cost 0.043 meV per magnetic atom more, and along [1 0 0.16], the hardest, 0.052. The barrier between the first two is K = 0.067 MJ/m³, to within about 0.003 from the k-points and their smearing. K is less than semilocal functionals usually miss by in an insulator, so which direction is easier isn't settled.", "In meV per magnetic atom, the energy along b less that along [0.16 0 1] is made of +0.066 from spin–orbit coupling in second variation and −0.024 from the dipolar fields between the atoms (without a sample's shape). Half the change in each element's spin–orbit energy is Cr +0.003, Br +0.051, Cl +0.010. That splits what two elements cause together equally between them, and would add up to the first part if second order were exact.", "Orbital moments are means over a site's atoms, projected on orthogonalised (Löwdin) atomic orbitals, in second variation, and positive where parallel to the atom's spin.", "The anisotropy field 2|K|/M would be 0.49 T and the hardness 0.85, but no field, magnetic hardness or energy product is given as a value, since K's sign isn't settled.", "The dipolar part is summed over the spin density of the run without spin–orbit coupling. It leaves out each atom's field on itself, taking an atom to be all the points that lie nearest to it. With touching spheres as the atoms, it would be −0.023 meV per magnetic atom, in place of −0.024.", "In its projected form, r²SCAN sees the spin density only along the direction that is being tested, so a tilt of the spins away from that direction has no exchange field.", "The finest k-mesh has 360 points, with a smearing of 0.05 eV. The directions are compared by their free energies at that smearing. The PAW data and the cutoff, of 528 eV, are the defaults of the DFT code.", "The remaining notes are on the crystal's structure and ground state.", "The magnetic order is undecided, since the lowest states are too close to rank with confidence.", "The gap depends on the order: in r²SCAN+U+rVV10 and on the same k-points, another state, with opposed spins and no net moment, has a gap that is 0.21 eV wider."]}, "run_times": {"this_property": ["r²SCAN single point (8 atoms, 45 k-points, spin-polarised): 21 s on 4 vCPUs (Intel Xeon).", "NumPy and SciPy, dipolar sum over the spin density: 8 s on 4 vCPUs (Intel Xeon).", "r²SCAN single point with force-theorem magnetic anisotropy, continued from the converged state (8 atoms, 45 k-points, 360-point k-mesh for the non-self-consistent bands, spin-polarised): 2.5 min on 4 vCPUs (Intel Xeon).", "Together these used 12 vCPU-minutes."]}}